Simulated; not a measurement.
{"formula": "NaAu2", "space_group": "Fd-3m", "property": "electric field gradients and quadrupole couplings", "method": {"name": "r²SCAN", "program": "dft", "known_error": "These runs use's own PAW data, which differ from the ground state's."}, "notes": ["The gradients are for atoms at rest. Vzz is the tensor's principal value of largest size. A coupling is the size of eQVzz/h, for the isotope's tabulated quadrupole moment Q (Stone, IAEA, INDC(NDS)-0833, 2021).", "Spin–orbit coupling is left out, which can move the gradients at and beside Au. In our tests it moved some heavy elements' by next to nothing, and Bi's in Bi₂Se₃ by over half."], "caution": "The crystal's structure or ground state is in some doubt; see the notes after the results.", "structure": {"origin_choice": 2, "cell": {"a": 7.846}, "sites": [["Na", "8a", 0.125, 0.125, 0.125], ["Au", "16d", 0.5, 0.5, 0.5]], "relaxed_in": "r²SCAN", "starting_structure": "a measured one from the Crystallography Open Database"}, "values": {"sites": {"Na": {"Vzz_1e21_V_per_m2": 0.0}, "Au": {"Vzz_1e21_V_per_m2": -30.0, "asymmetry": 0.0, "Vzz_axis": "along ⟨111⟩", "isotope": "197Au", "quadrupole_coupling_size_MHz": 397, "highest_NQR_line_MHz": 198}}}, "ground_state": {"method": "r²SCAN", "program": "dft", "energy_above_hull_meV_per_atom": 0, "magnetic_order": "none"}, "notes_on_the_results": {"notes": ["Among the atoms of Au, Vzz lies along 4 different directions.", "By Löwdin's projections in the DFT code, Au's d orbitals hold 9.78 electrons, and dxy + dx²−y² − (dxz + dyz)/2 − dz² is +0.07, with z along the axis of Vzz. These counts move charge from anions to cations, so they compare only between sites with like neighbours, and to about 0.03 electron. A positive imbalance makes Vzz more positive, but uneven p orbitals, which aren't counted, often outweigh it.", "The gradient at Au is less sure than the known error says. Those of linear gold(I) were 11 to 38% too small, and those of square-planar gold(III) up to 1.9 mm/s off, most of all where the measured one is near zero.", "The remaining notes are on the crystal's structure and ground state.", "Learned potentials relaxed some other structures of this formula and put them higher, and DFT didn't calculate them, so one may still be lower."]}, "run_times": {"this_property": ["r²SCAN single point with electric field gradients (6 atoms, 15×15×15 k-mesh): 36 s on 4 vCPUs (Intel Xeon).", "r²SCAN single point with electric field gradients on a coarser k-mesh as a check (6 atoms, 12×12×12 k-mesh): 13 s on 4 vCPUs (Intel Xeon).", "r²SCAN single point (6 atoms, 9×9×9 k-mesh): 8 s on 4 vCPUs (AMD EPYC).", "Together these used 3.8 vCPU-minutes."]}}